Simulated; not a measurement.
{"formula": "Au8ZnSn2", "space_group": "C2/m", "property": "Mössbauer parameters", "of": {"nucleus": "119Sn"}, "method": {"name": "r²SCAN", "program": "dft", "known_error": "In our tests its isomer shifts missed 27 measured ones by 0.12 mm/s on average, and its splittings were typically a quarter off, and too large for tin(II)."}, "notes": ["The parameters are for atoms at rest. Velocities are for the γ ray of 23.87 keV. The splitting has the sign of eQVzz, for the excited level's tabulated quadrupole moment Q of −132 mb (Stone, IAEA, INDC(NDS)-0833, 2021).", "The isomer shift is against CaSnO₃ or SnO₂, from the density at the nucleus by a straight line that is fitted to the measured shifts of 27 sites. How well it ranks similar crystals hasn't been tested.", "Spin–orbit coupling is left out, which can move the gradients at and beside Au and Sn. In our tests it moved some heavy elements' by next to nothing, and Bi's in Bi₂Se₃ by over half.", "Where the asymmetry is near 1, the signs and Vzz's axis say little."], "values": {"sites": {"Sn": {"isomer_shift_mm_per_s": 2.43, "quadrupole_splitting_mm_per_s": -0.43, "Vzz_1e21_V_per_m2": 4.67, "asymmetry": 0.87, "Vzz_axis": "at 79° to its shortest bond (to Au)"}}}, "structure": {"cell": {"a": 14.263, "b": 4.303, "c": 8.086, "beta": 121.31}, "sites": [["Au", "4i", 0.1232, 0, 0.3829], ["Au", "4i", 0.177, 0, 0.9727], ["Au", "4i", 0.3036, 0, 0.7678], ["Au", "4i", 0.4732, 0, 0.1821], ["Zn", "2a", 0, 0, 0], ["Sn", "4i", 0.3595, 0, 0.3814]], "relaxed_in": "r²SCAN", "starting_structure": "a calculated one from the Alexandria database"}, "ground_state": {"method": "r²SCAN", "program": "dft", "energy_above_hull_meV_per_atom": 41, "magnetic_order": "none"}, "notes_on_the_results": {"notes": ["At Sn, a coarser mesh of k-points changes the quadrupole splitting by 0.05 mm/s.", "By Löwdin's projections, Sn's valence shell holds 1.72 s and 2.76 p electrons, of which the p orbital along the axis of Vzz holds 0.87 electrons, and the two across it 0.94 each on average. These counts move charge from anions to cations, so they compare only between sites with like neighbours, and to about 0.03 electron. In our tests an imbalance of under 0.2 electron followed the gradient poorly. In a few test crystals an s electron was worth about +3.6 mm/s of shift, and a p electron −0.4."]}, "run_times": {"this_property": ["r²SCAN single point with electric field gradients, 2 runs (11 atoms): 23 s (432 k-points) and 30 s (864 k-points) on 16 vCPUs.", "r²SCAN single point (11 atoms, 432 k-points): 29 s on 16 vCPUs (AMD EPYC).", "Together these used 22 vCPU-minutes."]}}